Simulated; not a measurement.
{"formula": "LaInSe2", "space_group": "R-3m", "property": "effective masses", "method": {"name": "r²SCAN+rVV10 without spin–orbit coupling or phonons, as the bare bands' conductivity masses, averaged over each edge's carriers at 300 K", "program": "The DFT code and BoltzTraP2 26.3.1", "known_error": "In our tests against HSE06 with spin–orbit coupling, r²SCAN's mean masses were 8% off for the electrons of 12 semiconductors and 13% off for the holes of nine, which were mostly too light."}, "notes": ["A carrier's mass is the harmonic mean over directions.", "The distance to the next band is the least at one k-point, among the states within 0.1 eV of the edge.", "Coordinates of k are in the reciprocal axes of the conventional cell.", "The remaining notes are on the crystal's structure and ground state.", "The gap in r²SCAN+rVV10 is typically 20 to 30% too narrow, by our tests."], "structure": {"cell": {"a": 4.356, "c": 22.822}, "sites": [["La", "3a", 0, 0, 0], ["In", "3b", 0, 0, 0.5], ["Se", "6c", 0, 0, 0.2606]], "relaxed_in": "r²SCAN+rVV10", "starting_structure": "a calculated one from the Alexandria database"}, "values": {"electron_mass_mₑ": 1.0, "electron_masses_by_direction_mₑ": {"in the ab plane": 0.83, "along c": 1.9}, "electron_density_of_states_mass_mₑ": 2.5, "effective_density_of_conduction_states_at_300_K_per_cm3": 1e+20, "conduction_bottom_at": "zone-boundary point k = (0, 0.5, 1)", "distance_to_the_next_conduction_band_eV": 0.34, "hole_mass_mₑ": 0.32, "hole_masses_by_direction_mₑ": {"in the ab plane": 0.42, "along c": 0.21}, "hole_density_of_states_mass_mₑ": 0.32, "effective_density_of_valence_states_at_300_K_per_cm3": 4.6e+18, "valence_top_at": "zone-boundary point k = (0, 0, 1.5)", "distance_to_the_next_valence_band_eV": 1.56}, "ground_state": {"method": "r²SCAN+rVV10", "program": "dft", "energy_above_hull_meV_per_atom": 106, "magnetic_order": "none"}, "notes_on_the_results": {"notes": ["The remaining notes are on the crystal's structure and ground state.", "Another structure of this formula, one from Alexandria in space group Amm2, lies 84 meV per atom below the crystal."]}, "run_times": {"this_property": ["r²SCAN+rVV10 single point with band energies, 4 runs (4 atoms, 81 k-points): from 7 s (bands at 61 k-points) to 19 s (bands at 273 k-points) on 4 vCPUs (Intel Xeon), summing to 48 s.", "r²SCAN+rVV10 single point with band energies, 2 runs (4 atoms, 81 k-points, bands at 320 k-points): 5 to 9 s each on 16 vCPUs (Intel Xeon).", "BoltzTraP2, band interpolation and Boltzmann transport (4 atoms, 3 bands, 606 irreducible k-points): 28 s on 4 vCPUs (Intel Xeon).", "Together these used 8.8 vCPU-minutes."]}}